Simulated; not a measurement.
{"formula": "CoNiSi4", "space_group": "P4/mmm", "property": "dilute substitutional solute", "of": {"solute": "C", "on_the_site_of": "Si"}, "method": {"name": "r²SCAN supercell, relaxed in a fixed cell and corrected for its strain", "program": "dft", "known_error": "In pure non-magnetic metals, plain r²SCAN missed 22 measured heats of solution by 0.13 eV on average and up to 0.5, 32 changes of volume by 0.6 Å³ and up to 3.8, with transition metals' the worst, and 18 bindings with a vacancy by 0.07 eV and up to 0.2, and all three heats at saturation were 0.3 to 0.7 eV too high; no compound was checked."}, "notes": ["One atom of C took the place of one of Si in a supercell of 60 atoms that repeats every 10.0 Å, and the atoms were relaxed in the fixed cell."], "values": {"replaces": "Si", "heat_of_solution_from_its_element_eV": 3.99, "chemical_potential_of_the_replaced_atom_for_that_heat_from_its_element_eV": -0.32, "heat_of_solution_at_saturation_eV": 4.27, "change_of_volume_Å3_per_solute_atom": -3.8, "strongest_binding_with_a_neighbouring_vacancy_eV": null, "that_vacancy_is_of": null}, "structure": {"cell": {"a": 3.773, "c": 5.33}, "sites": [["Co", "1a", 0, 0, 0], ["Ni", "1d", 0.5, 0.5, 0.5], ["Si", "4i", 0, 0.5, 0.2458]], "relaxed_in": "r²SCAN", "starting_structure": "an ordered model of a disordered alloy, made by putting other elements into a structure from the Materials Project or the Crystallography Open Database and relaxing it with the learned potential PET-OMat"}, "ground_state": {"method": "r²SCAN", "program": "dft", "energy_above_hull_meV_per_atom": 0, "magnetic_order": "none"}, "notes_on_the_results": {"notes": ["Its heat of solution on Si is 3.99 eV, counted from graphite (space group P6_3/mmc). That is for the growth of the host that favours the solute most, with a chemical potential, counted from the element at 0 K, of −0.32 eV for Si, in equilibrium with solid CoSi from the Materials Project and solid Ni₂Si from the Materials Project. At saturation the heat on Si is 4.27 eV, with chemical potentials, counted from the elements at 0 K, of −0.28 eV for C and −0.32 eV for Si, in equilibrium with solid SiC from the Materials Project, solid CoSi from the Materials Project and solid Ni₂Si from the Materials Project. The higher the heat at saturation, the less dissolves there. The other elements' sites weren't calculated, and may be cheaper.", "Relaxing moves the nearest atoms: 2 Co by 0.19 Å inwards on average; 2 Ni by between 0.25 Å inwards and 0.07 Å outwards; 6 Si by 0.03 Å outwards on average. The C ends 0.56 Å off the site, and as nearest neighbours has 2 Co at 1.92 Å, 1 Ni at 2.10 Å and 1 Si at 2.24 Å. By the cell's stress and the host's bulk modulus, each atom of C would shrink the crystal by 3.8 Å³, or 30% of a mean atom's volume. This state has no moments, and no run started with one on the solute.", "No binding energy with a vacancy is given, since the vacancy's lowest form, alone or beside the solute, isn't settled.", "No site between the atoms was calculated, and C usually prefers one in a metal. The cell was relaxed again after the C had been pushed 0.3 Å off its place, so that no symmetry could hold it. That lowered the cell's energy by 0.08 eV for the lone C on Si, and the results above are for that form. A lower form may still have been missed. Zero-point motion and the entropy of vibrations are left out."]}, "run_times": {"this_property": ["Choice of a supercell: 3 s on 16 vCPUs (AMD EPYC).", "r²SCAN single point, 4 runs: from 9 s (6 atoms, 1,920 k-points) to 4.6 min (60 atoms, 3×3×3 k-mesh, spin-polarised) on 4 vCPUs, summing to 5.2 min.", "r²SCAN single point, 3 runs (60 atoms): from 59 s (3×3×3 k-mesh, spin-polarised) to 4.1 min (192 k-points) on 16 vCPUs, summing to 7.9 min.", "r²SCAN relaxation in a fixed cell, 4 runs (60 atoms, 3×3×3 k-mesh): from 45 s (4 steps) to 3.3 min (7 steps) on 16 vCPUs, summing to 7.6 min.", "Together these used 4.5 vCPU-hours.", "Its runs, timed or not, include those on the perfect crystal, but not any shared ones behind its elements' energies and its competing phases."]}}